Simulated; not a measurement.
{"formula": "La2Au4GaGe3", "space_group": "P-4m2", "property": "Mössbauer parameters", "of": {"nucleus": "197Au"}, "method": {"name": "r²SCAN", "program": "dft", "known_error": "Those of linear gold(I) were 11 to 38% too small, and those of square-planar gold(III) up to 1.9 mm/s off, most of all where the measured one is near zero."}, "notes": ["Spin–orbit coupling is left out, which can move the gradients at and beside Au. In our tests it moved some heavy elements' by next to nothing, and Bi's in Bi₂Se₃ by over half.", "The line was fitted to shifts from −1.47 to +2.45 mm/s, so one outside that range may be further off."], "caution": "Some of these results are doubtful; see the notes after them.", "structure": {"cell": {"a": 4.446, "c": 10.588}, "sites": [["La", "2g", 0, 0.5, 0.2456], ["Au", "1a", 0, 0, 0], ["Au", "1b", 0.5, 0.5, 0], ["Au", "2g", 0, 0.5, 0.6284], ["Ga", "1c", 0.5, 0.5, 0.5], ["Ge", "1d", 0, 0, 0.5], ["Ge", "2g", 0, 0.5, 0.8659]], "relaxed_in": "r²SCAN", "starting_structure": "a calculated one from the Alexandria database"}, "values": {"sites": {"Au1": {"isomer_shift_mm_per_s": null, "quadrupole_splitting_mm_per_s": -1.38, "Vzz_1e21_V_per_m2": -13.0, "asymmetry": 0, "Vzz_axis": "along c"}, "Au2": {"isomer_shift_mm_per_s": null, "quadrupole_splitting_mm_per_s": -1.3, "Vzz_1e21_V_per_m2": -12.3, "asymmetry": 0, "Vzz_axis": "along c"}, "Au3": {"isomer_shift_mm_per_s": null, "quadrupole_splitting_mm_per_s": 0.26, "Vzz_1e21_V_per_m2": 2.31, "asymmetry": 0.56, "Vzz_axis": "at right angles to c"}}}, "ground_state": {"method": "r²SCAN", "program": "dft", "energy_above_hull_meV_per_atom": 0, "magnetic_order": "none"}, "notes_on_the_results": {"notes": ["The parameters are for atoms at rest. Velocities are for the γ ray of 77.3 keV. The splitting has the sign of eQVzz, for the ground level's tabulated quadrupole moment Q of +547 mb (Stone, IAEA, INDC(NDS)-0833, 2021). A site's number counts its element's sites in the structure's order.", "At Au1 the isomer shift comes out as +2.19 mm/s.", "At Au2 the isomer shift comes out as +2.18 mm/s.", "At Au3 the isomer shift comes out as +3.95 mm/s.", "At Au3, a coarser mesh of k-points changes the quadrupole splitting by 0.02 mm/s.", "By Löwdin's projections in the DFT code, Au1's d orbitals hold 9.59 electrons, and dxy + dx²−y² − (dxz + dyz)/2 − dz² is +0.04, with z along the axis of Vzz; Au2's d orbitals hold 9.59 electrons, and dxy + dx²−y² − (dxz + dyz)/2 − dz² is +0.03, with z along the axis of Vzz; Au3's d orbitals hold 9.51 electrons, and dxy + dx²−y² − (dxz + dyz)/2 − dz² is 0.00, with z along the axis of Vzz. These counts move charge from anions to cations, so they compare only between sites with like neighbours, and to about 0.03 electron. A positive imbalance makes Vzz more positive, but uneven p orbitals, which aren't counted, often outweigh it.", "The isomer shift is against a source in Pt, from the density at the nucleus by a straight line that is fitted to the measured shifts of 12 sites. It misses those by nearly a fifth of their range, so the shift isn't given as a value."]}, "run_times": {"this_property": ["r²SCAN single point with electric field gradients (10 atoms, 1,960 k-points): 3.5 min on 4 vCPUs (Intel Xeon).", "r²SCAN single point with electric field gradients on a coarser k-mesh as a check (10 atoms, 864 k-points): 2.3 min on 4 vCPUs (Intel Xeon).", "r²SCAN single point (10 atoms, 432 k-points): 43 s on 4 vCPUs (AMD EPYC).", "Together these used 26 vCPU-minutes."]}}